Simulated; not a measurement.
{"formula": "Ca2Ir3Ge4", "space_group": "Cmce", "property": "Bader charges", "method": {"name": "r²SCAN, with Bader's analysis of the density", "program": "our DFT code", "known_error": "In our tests on over 100 crystals, our DFT code's and VASP's mean charges of an element differed by 0.01 e in the median, and by about 0.3 e at most, in perchlorates, where our DFT code's match a calculation with all the electrons."}, "notes": ["Sites are numbered by element in the order of the structure's list, and are given only where an element's atoms differ by 0.05 e or more.", "A Bader charge is not an oxidation state: in a salt it's usually smaller, and in an alloy it also counts how the atoms share the space.", "Our own script averages the atoms' charges, and gives any maximum of the density on a bond between two like atoms of a non-metal or metalloid to those atoms.", "Electrons between the atoms, as in an electride, count as an atom's unless the density has a maximum there.", "The values leave out spin–orbit coupling."], "structure": {"cell": {"a": 5.674, "b": 15.029, "c": 7.41}, "sites": [["Ca", "8f", 0, 0.1097, 0.4037], ["Ir", "4a", 0, 0, 0], ["Ir", "8e", 0.25, 0.2761, 0.25], ["Ge", "8e", 0.25, 0.4401, 0.25], ["Ge", "8f", 0, 0.185, 0.0275]], "relaxed_in": "r²SCAN", "starting_structure": "a calculated one from the Alexandria database"}, "values": {"mean_charges_e": {"Ca": 1.37, "Ir": -1.0, "Ge": 0.07}, "charges_of_unlike_sites_e": {"Ir1": -1.14, "Ir2": -0.94, "Ge1": -0.03, "Ge2": 0.17}, "mean_basin_volumes_Å3": {"Ca": 12.6, "Ir": 21.9, "Ge": 16.8}}, "ground_state": {"method": "r²SCAN", "program": "our DFT code", "energy_above_hull_meV_per_atom": 92, "magnetic_order": "none"}, "run_times": {"this_property": ["Our DFT code, r²SCAN single point with Bader charges (18 atoms, 320 k-points): 41 s on 16 vCPUs (Intel Xeon)."]}}